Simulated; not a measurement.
{"material": "amorphous InGaZnO₄", "defect": "Re in place of In", "method": "These results are calculated by density functional theory, in the hybrid HSE06 unless a key names another functional. The film is modelled by 6 periodic cells, with no surface, which were chosen from 8 for a low energy and a wide gap. First the learned potential PET-MAD-S 1.6 quenched them from the melt at about 60 K/ps, with springs to keep hot anions from pairing. r²SCAN then aged each by keeping whichever of over 100 local disturbances lowered it, and r²SCAN+rVV10 relaxed it to zero stress. Plain r²SCAN then relaxed its atoms once more. Each site is a random In atom of a cell. The film only relaxes about the defect, and isn't melted or annealed with it, so an impurity that was there during growth may be bonded otherwise. Our plane-wave PAW DFT code relaxed each charge at fixed volume and spin, first in r²SCAN (500 eV) from distorted starts and from the neighbouring charges' structures, and then in HSE06 (450 eV) from the best of those, at the k-point (¼, ¼, ¼), with Γ too for the band edges. Spin–orbit coupling and zero-point motion are left out. Charged cells have Kumagai and Oba's correction, and vertical levels that of Gake et al., both in our own code, with the film's dielectric constants from perturbation theory in r²SCAN, at Γ in one to three of its cells.", "known_error": "In our tests, mostly on vacancies, H and main-group guests in oxides and nitrides, a site's thermodynamic level in HSE06 moved by 0.05 eV in VASP at the same structures (root mean square), by 0.2 in a cell four times as large, and by 0.2 with 60% more starts, which moved a mean of six sites by 0.1. Most hardly moved, and a few by 1 eV or more. Those starts moved HSE06's vertical levels by 0.4 eV, and formation energies in both HSE06 and r²SCAN by 0.2, apart from two sites in Si₃N₄. Where we compared them, HSE06's gaps of such cells lay from about 1.5 eV under measured ones (SiO₂ and AlN) to about 1 over (Nb₂O₅), so whether a level near an edge is in a real film's gap isn't settled.", "check_against_measurements": "In HSE06, eleven vertical levels in amorphous oxides were 0.9 eV from measured absorption, photoemission and detrapping energies (root mean square), which misses our bar of 0.6, though an absorption also has the attraction that these leave out. The error in a change was 1.2 eV, against 2.1 for predicting none. HSE06's thermodynamic levels in two silicate glasses failed against redox potentials in melts: under 80% of pairs were in order, and changes were worse than predicting none. A melt compensates each charge and these cells don't, and the errors follow the defect's charge, by about 1 eV for each unit.", "definitions": "A level is the Fermi level at which two relaxed charges are equal in energy, whatever barrier lies between them. A vertical level keeps the atoms of its first charge, and has no attraction between electron and hole. Each method's edges are its own highest filled and lowest empty levels of the same cell with nothing added. They can be tail states, and they and the film's own traps can lie on the miscoordinated atoms that a fast quench leaves. U is the level at which a charge gains an electron less that at which it loses one. It is given only at sites where every carrier is on or beside the defect, and the spin on the Re changes in both steps with no bond between anions made or broken, so its mean needn't be the difference of the mean levels. A carrier counts as spread if under about half of it lies in a sphere of 15 atoms' volume. So small a cell can't hold a shallow, hydrogen-like state. A state with no unpaired electron is spin-restricted. Each method has its own state of each charge, which is the lowest that it found, except that one with a spread carrier has to be 0.7 eV lower to count, and one with a carrier trapped elsewhere 0.5 eV. Charges that weren't tried can be lower, as the film itself can trap further carriers. A bond is any contact within 0.45 Å of the covalent radii's sum that no third atom bridges at over 80°. Formation energies have the Fermi level at the method's own valence edge, and exchange atoms with hcp Re and tetragonal In. They leave out what the glass itself gained, where undoing the defect shows a gain. If the Re held all the change, its formal valence would be the charge plus 3. An atom's spin or share is that in its Voronoi cell.", "charges_tried": ["+3", "+2", "+1", "0", "−1"], "charges_left_out_as_too_large_for_the_cell": ["+4"], "site": "4 of 6", "place_angstrom": [3.75, 6.66, 1.92], "bonds_of_the_In_that_was_there_in_r2scan": "O at 2.02, O at 2.09, O at 2.17, O at 2.18, O at 2.21, O at 2.48 Å", "the_host_cells_atoms_by_number_of_bonds_in_r2scan": {"Ga": {"4": 9, "5": 5, "6": 1}, "In": {"5": 5, "6": 10}, "O": {"3": 24, "4": 36}, "Zn": {"4": 11, "5": 4}}, "structure_before_relaxing_made_from_the_r2scan_host": {"lattice_angstrom": [[10.903, -0.011, -0.027], [-0.012, 10.698, -0.102], [-0.027, -0.1, 10.955]], "positions_angstrom": {"Ga1": [5.69, 5.49, 4.15], "Ga2": [9.83, 1.01, 4.79], "Ga3": [9.52, 4.23, 11.1], "Ga4": [4.11, -0.54, 3.29], "Ga5": [3.78, 9.61, 0.17], "Ga6": [2.34, 6.7, 9.95], "Ga7": [9.78, 8.36, 5.24], "Ga8": [8.16, 7.44, -0.08], "Ga9": [10.02, 4.22, 5.88], "Ga10": [1.46, 1.82, 6.13], "Ga11": [1.55, 4.39, 7.52], "Ga12": [-0.01, 6.71, 0.47], "Ga13": [7.14, 2.9, 5.71], "Ga14": [5.01, 8.21, 5.47], "Ga15": [5.27, 1.11, 8.09], "In16": [8.59, 1.51, 8.51], "In17": [2.72, 9.09, 8.07], "In18": [6.26, 4.55, 12.26], "In19": [7.21, 10.22, 10.59], "In20": [1.58, 0.93, 1.96], "In21": [7.14, 10.53, 5.3], "In22": [9.68, 1.56, 0.81], "In23": [7.26, 4.57, 8.95], "In24": [11.16, 9.44, 10.3], "In25": [0.88, 8.36, 2.6], "In26": [9.12, 5.59, 3.28], "In27": [4.13, 5.8, 7.1], "In28": [4.2, 4.17, -1.23], "In29": [3.87, 2.98, 3.33], "O30": [9.85, 7.59, 10.16], "O31": [3.21, 2.49, 10.66], "O32": [10.76, 5.06, 7.33], "O33": [8.02, 0.63, 1.49], "O34": [9.54, 3.87, 1.92], "O35": [7.96, 1.67, 4.49], "O36": [6.08, 3.6, 10.45], "O37": [9.01, 0.54, 6.68], "O38": [3.69, 0.23, 8.37], "O39": [5.23, 7.38, 3.78], "O40": [9.3, 10.7, 9.89], "O41": [10.69, 9.85, 1.39], "O42": [1.63, 2.57, 7.81], "O43": [3.7, 7.79, 6.78], "O44": [4.45, 4.93, 2.85], "O45": [3.91, 9.66, 4.97], "O46": [2.21, 10.51, 0.02], "O47": [7.72, 8.63, 1.25], "O48": [5.56, 3.63, 4.93], "O49": [2.52, 4.99, 6.0], "O50": [9.61, 8.48, 7.1], "O51": [2.04, 9.99, 3.12], "O52": [8.32, 4.37, 5.25], "O53": [5.74, 2.71, 2.07], "O54": [2.07, 6.73, 3.03], "O55": [0.3, 5.04, -0.19], "O56": [-0.04, 4.95, 4.36], "O57": [3.71, 8.11, 9.82], "O58": [3.05, 5.4, 11.16], "O59": [10.59, 1.43, 3.07], "O60": [8.25, 6.23, 7.98], "O61": [0.65, 8.06, 4.85], "O62": [8.11, 5.48, 10.88], "O63": [6.79, 0.59, 8.94], "O64": [1.24, 7.59, 8.7], "O65": [5.65, 6.68, 0.85], "O66": [0.68, 2.01, 0.3], "O67": [3.73, 1.06, 2.41], "O68": [1.96, 3.17, 2.44], "O69": [5.79, 6.15, 5.9], "O70": [6.55, 8.85, 6.33], "O71": [7.79, 3.18, 7.49], "O72": [5.41, 5.67, 8.77], "O73": [10.7, 2.55, 5.58], "O74": [2.7, 5.26, 8.66], "O75": [1.02, 10.36, 8.58], "O76": [4.71, 2.93, 8.02], "O77": [8.9, 2.84, 10.13], "O78": [7.13, 5.43, 2.98], "O79": [0.73, 0.15, 5.84], "O80": [7.06, 8.27, 9.62], "O81": [9.15, 9.87, 4.26], "O82": [2.93, 2.13, 5.09], "O83": [6.08, 10.27, 3.39], "O84": [8.66, 7.05, 4.75], "O85": [10.09, 7.01, 2.05], "O86": [5.94, 1.32, 6.31], "O87": [4.17, 8.82, 1.79], "O88": [1.47, 7.77, 0.44], "O89": [5.23, 10.69, 0.02], "Zn90": [7.69, 8.19, 7.76], "Zn91": [10.29, 6.86, 8.16], "Zn92": [1.55, 6.1, 4.72], "Zn93": [0.2, 3.35, 3.21], "Zn94": [1.78, 3.77, 0.58], "Zn95": [10.51, 10.23, 7.29], "Zn96": [5.43, 7.18, 9.97], "Zn97": [4.33, 2.7, 6.2], "Zn98": [8.96, 9.74, 2.29], "Zn99": [1.98, 9.57, 5.04], "Zn100": [7.74, 6.07, 6.13], "Zn101": [6.83, 1.35, 2.84], "Zn102": [2.18, 1.23, 9.48], "Zn103": [4.72, 1.74, 0.7], "Zn104": [6.16, 8.3, 2.34], "Re105": [3.75, 6.66, 1.92]}}, "gap_in_hse06_ev": 2.78, "gap_in_r2scan_ev": 1.63, "levels": [{"charges": "+3/+2", "above_valence_edge_in_hse06_ev": 1.83, "below_conduction_edge_in_hse06_ev": 0.96, "above_valence_edge_in_r2scan_ev": 1.21}, {"charges": "+2/+1", "above_valence_edge_in_hse06_ev": 2.32, "below_conduction_edge_in_hse06_ev": 0.46, "above_valence_edge_in_r2scan_ev": 1.61}, {"charges": "+1/0", "above_valence_edge_in_hse06_ev": null, "below_conduction_edge_in_hse06_ev": null, "notes_on_hse06": ["Here there is no value, as a carrier is spread over the cell at charge 0."]}, {"charges": "0/−1", "above_valence_edge_in_hse06_ev": null, "below_conduction_edge_in_hse06_ev": null, "notes_on_hse06": ["Here there is no value, as a carrier is spread over the cell at charge 0 and −1."]}], "vertical_levels": [{"from_charge": "+3", "to_charge": "+2", "above_valence_edge_in_hse06_ev": 2.87, "below_conduction_edge_in_hse06_ev": -0.09, "notes_on_hse06": ["Here it lies within the conduction band."]}, {"from_charge": "+2", "to_charge": "+3", "above_valence_edge_in_hse06_ev": 0.56, "below_conduction_edge_in_hse06_ev": 2.22}, {"from_charge": "+1", "to_charge": "+2", "above_valence_edge_in_hse06_ev": 1.35, "below_conduction_edge_in_hse06_ev": 1.44}], "u_by_charge_in_hse06_ev": {"+2": 0.5}, "states_in_hse06": [{"charge": "+3", "unpaired_electrons": 1, "carriers": "on or beside the defect", "lowest_of_the_charges_tried_at_fermi_levels": "below 1.83 eV", "formation_energy_in_r2scan_ev": -2.97, "correction_included_in_hse06_ev": 1.31, "bonds_of_the_added_Re": "O at 1.82, O at 1.82, O at 1.87, O at 1.93, O at 2.07, O at 2.08 Å", "atoms_with_most_spin": [{"atom": "Re105", "spin": 0.72}], "unpaired_electrons_tried_in_either_method": [1], "starts": {"HSE06": 1, "r²SCAN": 7}, "largest_force_ev_per_angstrom": 0.016, "relaxed_positions_of_atoms_that_moved_over_0.15_angstrom": {"Ga3": [9.57, 4.26, 10.93], "In18": [6.9, 4.03, 12.27], "O34": [9.08, 3.81, 1.69], "O39": [5.18, 7.27, 3.6], "O45": [3.87, 9.49, 4.93], "O49": [2.5, 5.07, 6.12], "O54": [2.48, 6.83, 2.99], "O58": [3.18, 5.67, 11.45], "O61": [0.67, 7.97, 4.72], "O62": [8.18, 5.54, 10.75], "O65": [5.46, 6.84, 0.95], "O74": [2.72, 5.2, 8.87], "O85": [10.27, 6.89, 2.06], "O87": [3.97, 8.68, 1.81], "O89": [5.25, 10.59, 0.16], "Zn93": [0.43, 3.22, 3.57], "Zn104": [6.34, 8.42, 2.48], "Re105": [4.01, 6.61, 2.03]}}, {"charge": "+2", "unpaired_electrons": 2, "carriers": "on or beside the defect", "lowest_of_the_charges_tried_at_fermi_levels": "above 1.83 eV and below 2.32 eV", "formation_energy_in_r2scan_ev": -1.76, "correction_included_in_hse06_ev": 0.67, "bonds_of_the_added_Re": "O at 1.85, O at 1.91, O at 1.97, O at 2.01, O at 2.04, O at 2.06 Å", "atoms_with_most_spin": [{"atom": "Re105", "spin": 1.46}, {"atom": "O44", "spin": 0.1, "from_the_added_atom_angstrom": 2.0, "bonds": "Ga at 1.92, Re at 1.97, In at 2.13 Å"}], "unpaired_electrons_tried_in_either_method": [0, 2], "starts": {"HSE06": 1, "r²SCAN": 9}, "largest_force_ev_per_angstrom": 0.016, "relaxed_positions_of_atoms_that_moved_over_0.15_angstrom": {"O39": [5.17, 7.31, 3.6], "O49": [2.52, 5.07, 6.13], "O54": [2.41, 6.81, 3.09], "O58": [3.19, 5.74, 11.47], "O74": [2.72, 5.21, 8.87], "O85": [10.24, 6.92, 2.04], "Zn94": [1.67, 3.63, 0.56], "Zn104": [6.29, 8.44, 2.41], "Re105": [3.94, 6.7, 2.06]}}, {"charge": "+1", "unpaired_electrons": 3, "carriers": "on or beside the defect", "lowest_of_the_charges_tried_at_fermi_levels": "above 2.32 eV", "formation_energy_in_r2scan_ev": -0.15, "correction_included_in_hse06_ev": 0.19, "bonds_of_the_added_Re": "O at 1.95, O at 1.97, O at 2.05, O at 2.06, O at 2.08, O at 2.11 Å", "atoms_with_most_spin": [{"atom": "Re105", "spin": 2.24}, {"atom": "O54", "spin": 0.17, "from_the_added_atom_angstrom": 2.0, "bonds": "Zn at 1.93, Re at 1.95, In at 2.11 Å"}, {"atom": "O44", "spin": 0.11, "from_the_added_atom_angstrom": 2.0, "bonds": "Ga at 1.91, Re at 1.97, In at 2.13, In at 2.51 Å"}], "unpaired_electrons_tried_in_either_method": [1, 3], "starts": {"HSE06": 1, "r²SCAN": 8}, "largest_force_ev_per_angstrom": 0.018, "relaxed_positions_of_atoms_that_moved_over_0.15_angstrom": {"O39": [5.15, 7.33, 3.66], "O54": [2.33, 6.77, 3.07], "O58": [3.2, 5.62, 11.33], "Re105": [3.97, 6.69, 2.03]}}, {"charge": "0", "unpaired_electrons": 4, "carriers": "some spread over the cell", "bonds_of_the_added_Re": "O at 1.95, O at 1.97, O at 2.05, O at 2.05, O at 2.08, O at 2.11 Å", "atoms_with_most_spin": [{"atom": "Re105", "spin": 2.24}, {"atom": "O54", "spin": 0.17, "from_the_added_atom_angstrom": 2.0, "bonds": "Zn at 1.93, Re at 1.95, In at 2.11 Å"}, {"atom": "O44", "spin": 0.11, "from_the_added_atom_angstrom": 2.0, "bonds": "Ga at 1.91, Re at 1.97, In at 2.13, In at 2.52 Å"}, {"atom": "O58", "spin": 0.1, "from_the_added_atom_angstrom": 2.0, "bonds": "Ga at 1.91, Re at 2.05, In at 2.43 Å"}], "other_minima": [{"uncorrected_energy_over_this_in_hse06_ev": 0.01, "unpaired_electrons": 2}], "unpaired_electrons_tried_in_either_method": [0, 2, 4], "starts": {"HSE06": 4, "r²SCAN": 11}, "largest_force_ev_per_angstrom": 0.025, "relaxed_positions_of_atoms_that_moved_over_0.15_angstrom": {"O39": [5.15, 7.33, 3.66], "O54": [2.33, 6.77, 3.08], "O58": [3.2, 5.63, 11.33], "Re105": [3.97, 6.69, 2.03]}}, {"charge": "−1", "unpaired_electrons": 3, "carriers": "some spread over the cell", "bonds_of_the_added_Re": "O at 1.95, O at 1.97, O at 2.04, O at 2.05, O at 2.08, O at 2.11 Å", "atoms_with_most_spin": [{"atom": "Re105", "spin": 2.23}, {"atom": "O54", "spin": 0.17, "from_the_added_atom_angstrom": 2.0, "bonds": "Zn at 1.93, Re at 1.95, In at 2.11 Å"}, {"atom": "O44", "spin": 0.11, "from_the_added_atom_angstrom": 2.0, "bonds": "Ga at 1.91, Re at 1.97, In at 2.13, In at 2.52 Å"}], "other_minima": [{"uncorrected_energy_over_this_in_hse06_ev": 0.49, "unpaired_electrons": 5}], "unpaired_electrons_tried_in_either_method": [1, 3, 5], "starts": {"HSE06": 4, "r²SCAN": 13}, "largest_force_ev_per_angstrom": 0.033, "relaxed_positions_of_atoms_that_moved_over_0.15_angstrom": {"O39": [5.16, 7.33, 3.65], "O54": [2.34, 6.77, 3.08], "O58": [3.21, 5.64, 11.32], "Re105": [3.97, 6.69, 2.02]}}]}